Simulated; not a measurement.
{"formula": "BaBiO2Cl", "space_group": "Cmcm", "property": "band gap under pressure", "method": {"name": "r²SCAN, from cells of slightly less and more volume with the shape and atoms relaxed, at 0 K", "program": "dft", "known_error": "In our tests of r²SCAN on nine mostly stiff crystals without moments, the gap's dE/d ln V was on average 1.0 eV from the measured one and its dE/dP 7 meV per GPa, though a soft crystal's error per GPa can be many times that."}, "notes": ["The slopes leave out spin–orbit coupling, which can change them.", "The remaining notes are on the crystal's structure and ground state.", "With spin–orbit coupling a gap in r²SCAN is usually too narrow, so it needn't be nearer the real one than the gap without."], "structure": {"cell": {"a": 5.919, "b": 13.066, "c": 5.712}, "sites": [["Ba", "4c", 0, 0.1186, 0.25], ["Bi", "4c", 0, 0.4244, 0.25], ["O", "8e", 0.2743, 0, 0], ["Cl", "4c", 0, 0.7535, 0.25]], "relaxed_in": "r²SCAN", "starting_structure": "a calculated one from the Materials Project"}, "values": {"gap_slope_with_pressure_meV_per_GPa": 39.7, "gap_slope_with_log_volume_eV": -1.54, "least_direct_gap_slope_with_log_volume_eV": -1.57, "hydrostatic_bulk_modulus_GPa": 38.8}, "ground_state": {"method": "r²SCAN", "program": "dft", "energy_above_hull_meV_per_atom": 0, "band_gap_eV": 3.7, "band_gap_with_spin_orbit_eV": 3.39, "magnetic_order": "none"}, "notes_on_the_results": {"notes": ["With 2% less and more volume (steps of 0.02 in ln V), and the shape and atoms relaxed, the pressure changes by +0.82 and −0.73 GPa, which is a bulk modulus of 38.8 GPa. Each 1% of volume changes a by 0.23%, b by 0.63% and c by 0.15%.", "The r²SCAN gap changes by +31 meV when squeezed and by −31 meV when stretched, so dE/d ln V is −1.54 eV and dE/dP is 39.7 meV per GPa.", "The least direct gap changes by +32 meV when squeezed and by −31 meV when stretched, so its dE/d ln V is −1.57 eV and its dE/dP is 40.5 meV per GPa.", "The remaining notes are on the crystal's structure and ground state.", "Without spin–orbit coupling, a wide gap in r²SCAN of an oxide of Bi is typically within about 10% of the measured edge of absorption."]}, "run_times": {"this_property": ["r²SCAN relaxation in a fixed cell, 6 runs (10 atoms, 200 k-points): from 10 s (4 steps) to 16 s (5 steps) on 16 vCPUs (AMD EPYC), summing to 71 s.", "r²SCAN single point with band energies, 3 runs (10 atoms, 48 k-points, bands at 39 k-points): 13 to 14 s each on 4 vCPUs (AMD EPYC), summing to 41 s.", "Together these used 22 vCPU-minutes."]}}